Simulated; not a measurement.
{"formula": "Sr2SnSe5", "space_group": "P2_12_12", "property": "relaxed structure and ground state", "method": {"name": "r²SCANh", "program": "dft", "in_general": "The crystal is relaxed with density functional theory in a plane-wave PAW code, using r²SCANh, a hybrid of r²SCAN with a tenth of exact exchange, with spin. DFT starts from a learned potential's guess (PET-MAD or PET-OMat) where that lies near the starting structure, and from the starting structure too where the guess goes far. A few collinear magnetic orders are tried wherever a moment survives, and the relaxation keeps the starting symmetry unless such an order lowers it. All this is at 0 K, for perfectly ordered crystals, without zero-point energy, spin–orbit coupling, a Hubbard U or long-range dispersion forces. Here r²SCAN relaxes each crystal first and searches its magnetic orders. r²SCANh then relaxes it again on a coarser k-mesh, and its energy is corrected to the usual mesh by the change that r²SCAN shows between the two. That leaves an error of about 2 meV per atom in an insulator, and up to 20 in a metal. Where both functionals give a crystal no moments and a gap of over 0.15 eV, and r²SCAN shows that the coarser mesh displaces its structure, that is corrected in the same way."}, "values": {"volume_Å3_per_atom": 27.64, "density_g_per_cm3": 5.17, "formation_energy_eV_per_atom": -1.398, "band_gap_eV": 1.93, "least_direct_gap_eV": 1.97, "magnetic_order": "none"}, "structure": {"cell": {"a": 12.138, "b": 16.719, "c": 8.716}, "sites": [["Sr", "4c", 0.1146, 0.1798, 0.2554], ["Sr", "4c", 0.1189, 0.1807, 0.7585], ["Sr", "4c", 0.245, 0.4318, 0.2434], ["Sr", "4c", 0.2488, 0.4295, 0.7424], ["Sn", "4c", 0.0523, 0.6032, 0.512], ["Sn", "4c", 0.0919, 0.6738, 0.9849], ["Se", "2a", 0, 0, 0.3513], ["Se", "2a", 0, 0, 0.8415], ["Se", "2b", 0, 0.5, 0.2869], ["Se", "2b", 0, 0.5, 0.7281], ["Se", "4c", 0.057, 0.8913, 0.5102], ["Se", "4c", 0.0606, 0.8933, 0.0075], ["Se", "4c", 0.1176, 0.3275, 0.996], ["Se", "4c", 0.1293, 0.3203, 0.495], ["Se", "4c", 0.1255, 0.7349, 0.7197], ["Se", "4c", 0.1329, 0.7514, 0.2258], ["Se", "4c", 0.2432, 0.0747, 0.5126], ["Se", "4c", 0.2454, 0.5713, 0.9881]], "relaxed_in": "r²SCANh", "starting_structure": "a measured one from the Crystallography Open Database", "before_relaxation": {"space_group": "P2_12_12", "cell": {"a": 12.057, "b": 16.583, "c": 8.639}, "sites": [["Sr", "4c", 0.1148, 0.1787, 0.2545], ["Sr", "4c", 0.1172, 0.1793, 0.7584], ["Sr", "4c", 0.2457, 0.4294, 0.2415], ["Sr", "4c", 0.247, 0.4291, 0.7404], ["Sn", "4c", 0.053, 0.6034, 0.5], ["Sn", "4c", 0.0927, 0.674, 0.9855], ["Se", "2a", 0, 0, 0.3489], ["Se", "2a", 0, 0, 0.8433], ["Se", "2b", 0, 0.5, 0.273], ["Se", "2b", 0, 0.5, 0.7204], ["Se", "4c", 0.0579, 0.8914, 0.5117], ["Se", "4c", 0.061, 0.8933, 0.0115], ["Se", "4c", 0.1179, 0.3254, 0.9945], ["Se", "4c", 0.1279, 0.3186, 0.495], ["Se", "4c", 0.1309, 0.7389, 0.723], ["Se", "4c", 0.1333, 0.7482, 0.2344], ["Se", "4c", 0.2424, 0.0731, 0.5132], ["Se", "4c", 0.2454, 0.5698, 0.9876]]}}, "measured": ["Measured at an unlisted temperature: a = 12.057 Å, b = 16.583 Å and c = 8.639 Å (Assoud et al., Chemistry of Materials, 2004; COD 4000404). The relaxed volume is 2.4% larger. In the measured cell, the relaxed fractional coordinates put every atom within 0.12 Å of its measured place."], "notes_on_the_results": {"notes": ["Relaxed Sr₂SnSe₅: space group P2_12_12, 64 atoms in the primitive cell, 27.64 Å³ per atom, 5.17 g/cm³", "Neighbours: Sr1, Sr2 and Sr3 have 9 Se at 3.15 to 3.66 Å. Sr4 has 9 Se at 3.18 to 3.37 Å. Sn1 has 5 Se at 2.54 to 2.99 Å. Sn2 has 4 Se at 2.52 to 2.56 Å [SnSe₄, with angles of 99 to 137°]. Se1 and Se2 have 2 Se at 2.39 to 2.41 Å (106 to 109° apart) and 4 Sr at 3.37 to 3.43 Å. Se3 and Se4 have 2 Sn at 2.63 to 2.69 Å (86 to 89° apart) and 2 Sr at 3.21 to 3.24 Å. Se5 and Se6 have 1 Se at 2.39 to 2.41 Å and 4 Sr at 3.24 to 3.31 Å. Se7, Se8, Se11 and Se12 have 1 Sn at 2.53 to 2.55 Å and 4 Sr at 3.15 to 3.35 Å. Se9 has 2 Sn at 2.56 and 2.99 Å (102° apart) and 3 Sr (1 at 3.29, 1 at 3.30 and 1 at 3.66 Å). Se10 has 1 Sn at 2.52 Å and 3 Sr (1 at 3.23, 1 at 3.24 and 1 at 3.32 Å). The shortest Sn–Sn distance is 3.68 Å.", "Formation energy: −1.398 eV per atom, from fcc Sr (space group Fm-3m, ferromagnetic in the lowest state that our search found in r²SCANh, unlike the real metal; the moments lower it by about 15 meV per atom), grey Sn (space group Fd-3m) and trigonal Se (space group P3_121).", "Magnetism: no moments.", "r²SCAN had relaxed the crystal to 27.65 Å³ per atom.", "Band gap (r²SCANh): 1.93 eV, indirect, from a point near k = (0.33, 0, 0) to Γ. At their nearest, the two edges' k-points lie 0.17 Å⁻¹ apart. The least direct gap is 1.97 eV, at Γ. On this structure r²SCAN's gap is 1.40 eV, and its least direct gap is 1.43 eV. Here k is in the reciprocal axes of the conventional cell."]}, "run_times": {"this_calculation": ["The learned potential PET-MAD, first guess at the structure, which DFT may not use (64 atoms): 13 s on 4 vCPUs (AMD EPYC).", "r²SCAN single point, 3 runs (64 atoms): from 65 s (8 k-points, spin-polarised) to 2.4 min (32 k-points) on 16 vCPUs, summing to 5.3 min.", "r²SCAN single point (64 atoms, 2 k-points): 31 s on 4 vCPUs (Intel Xeon).", "r²SCAN relaxation (64 atoms, 8 k-points, 8 steps): 98 s on 16 vCPUs (AMD EPYC).", "r²SCANh relaxation (64 atoms, 2 k-points, 8 steps): 2.3 min on 32 vCPUs (AMD EPYC).", "r²SCAN single point with band energies, 2 runs (64 atoms, 8 k-points): 1.9 min (bands at 15 k-points) and 3.3 min (bands at 33 k-points) on 16 vCPUs (AMD EPYC).", "r²SCANh single point with band energies (64 atoms, 4 k-points, bands at 1 k-point): 2.3 min on 32 vCPUs (AMD EPYC).", "Together these used 5.7 vCPU-hours."]}}